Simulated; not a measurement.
{"material": "monolayer phosphorene on NbC(100)", "family": "contacts to monolayer semiconductors", "design": {"channel": "phosphorene", "contact": "NbC", "face": null}, "system": "monolayer phosphorene on NbC(100)", "channel": "phosphorene", "contact": "NbC", "contact_structure": "rock salt", "contact_face": "(100)", "method": "One unstrained sheet on a slab of the contact, relaxed in r²SCAN+rVV10 by our DFT code, with 0.1 eV of Gaussian smearing, from a structure that the learned potential PET-MAD had chosen and relaxed. The free sheet's HSE06 band edges, with spin–orbit shifts from r²SCAN in VASP, are placed by the electrostatic potential at the sheet's innermost atoms. The values are the cells' weighted mean.", "check_against_measurements": {"summary": "Against published spectra of 18 monolayers on clean conductors (such as those of Bruix et al.), hole barriers were 0.20 eV off (root mean square, and 0.64 at worst), and the change from one channel to another 0.13 eV off, while three monolayer transistors' electron barriers (Xing et al. and Liu et al.) were 0.16 to 0.63 eV under the calculated ones. The change from one contact to another is much less sure: in those spectra it was 0.23 eV off, no better than predicting no change (0.20), and in devices, mostly of thicker flakes that were calculated as one sheet, it was 0.34 eV off against 0.42, a gain that rests on one laboratory's series, with only 5 of 14 large calculated changes measured at half their size or more. One more measured contact gave no result, as its relaxation didn't settle. A later comparison, with one spectrum each of MoSSe, WSSe, PtTe₂, phosphorene, arsenene and PbI₂ (such as that of Sakano et al.), was worse: their hole barriers were 0.38 eV off (0.73 for phosphorene), and a change of channel 0.41 eV, against 0.73 for predicting none. Beyond those, only the dichalcogenides of Mo and W, PtSe₂, InSe and GaSe were compared. The other properties, the metallic compounds and most of the other contacts weren't.", "properties": {"electron barrier": {"bar": "missed, with an error of 0.23 eV in a change of contact in spectra, against 0.20 for predicting no change, though it met the bar in devices and, over all the spectra, for a change of channel", "least_change_taken_as_resolved": "0.45 eV"}, "hole barrier": {"bar": "missed, with an error of 0.23 eV in a change of contact in spectra, against 0.20 for predicting no change, though it met the bar in devices and, over all the spectra, for a change of channel", "least_change_taken_as_resolved": "0.45 eV"}}, "failed": {"a barrier's change between two contacts, against spectra": "an error in a change of 0.23 eV, against a bar of 0.40 and 0.20 for predicting no change, though it beat that against devices"}}, "limits": "This is an ideal, clean and static contact to an undoped sheet, unlike a metal that is evaporated straight onto one. The free sheet's edges are moved rigidly, which leaves out the contact's screening of the gap and the mixing of their states. Barriers read from transistors can be far lower. Only pure Fe, Co and Ni have spin, and no charge density wave is looked for, though a contact's free top layer can relax into one. The sheet can shift one thin slab's work function by up to about 0.3 eV.", "caution": "Some of these results are doubtful; see the notes after them.", "definitions": "The electron barrier is the sheet's conduction edge less the Fermi level, and the hole barrier the Fermi level less its valence edge. The spacing is between the two facing planes of atoms. The work of separation parts the two without letting either relax.", "free_sheet": {"structure": "black phosphorus", "lattice_A": [3.287, 4.587], "ionisation_energy_eV": 5.432, "electron_affinity_eV": 3.915}, "values": {"electron_barrier_eV": 0.18, "hole_barrier_eV": 1.337, "work_function_of_slab_underside_eV": 3.72, "vacuum_level_change_on_adding_sheet_eV": 0.523, "rigid_work_of_separation_J_per_m2": 0.985, "spacing_between_outer_planes_A": 2.908}, "cells": [{"contact_thickness": "4 planes", "contact_strains": [0.025, -0.0207], "area_A2": 60.3, "weight": 0.5, "values": {"electron_barrier_eV": 0.2, "hole_barrier_eV": 1.317, "work_function_of_slab_underside_eV": 3.699, "vacuum_level_change_on_adding_sheet_eV": 0.577, "rigid_work_of_separation_J_per_m2": 0.946, "spacing_between_outer_planes_A": 2.938}, "largest_force_eV_per_A": 0.015, "structure_from_learned_potential": {"cell_A": [[0.0, 4.587, 0.0], [-13.147, 0.0, 0.0], [0.0, 0.0, 26.217]], "symbols": ["P", "P", "P", "P", "P", "P", "P", "P", "P", "P", "P", "P", "P", "P", "P", "P", "Nb", "Nb", "Nb", "Nb", "Nb", "Nb", "C", "C", "C", "C", "C", "C", "Nb", "Nb", "Nb", "Nb", "Nb", "Nb", "C", "C", "C", "C", "C", "C", "Nb", "Nb", "Nb", "Nb", "Nb", "Nb", "C", "C", "C", "C", "C", "C", "Nb", "Nb", "Nb", "Nb", "Nb", "Nb", "C", "C", "C", "C", "C", "C"], "positions_A": [[-11.431, 0.422, 19.069], [-9.818, 1.896, 18.719], [-10.095, 2.715, 16.622], [-11.644, 4.239, 16.98], [-8.211, 0.433, 18.472], [-6.572, 1.862, 18.385], [-6.572, 2.784, 16.322], [-8.377, 4.12, 16.393], [-4.932, 0.434, 18.471], [-3.324, 1.899, 18.714], [-3.049, 2.719, 16.619], [-4.769, 4.122, 16.391], [-1.713, 0.423, 19.067], [0.002, 1.857, 19.217], [0.002, 2.656, 17.131], [-1.497, 4.241, 16.978], [-2.2, 2.292, 13.691], [-0.002, 0.002, 13.666], [-6.574, 2.265, 13.7], [-4.387, 0.016, 13.708], [-10.95, 2.292, 13.69], [-8.764, 0.016, 13.707], [-13.148, 2.287, 13.861], [-10.959, 0.011, 13.844], [-4.389, 2.279, 13.817], [-2.191, 0.011, 13.844], [-8.76, 2.279, 13.817], [-6.575, 0.012, 13.804], [-2.191, 0.0, 11.518], [0.0, 2.293, 11.518], [-6.573, 0.0, 11.518], [-4.382, 2.293, 11.518], [-10.956, 0.0, 11.518], [-8.764, 2.293, 11.518], [0.0, 0.0, 11.58], [-10.956, 2.293, 11.58], [-4.382, 0.0, 11.58], [-2.191, 2.293, 11.58], [-8.764, 0.0, 11.58], [-6.573, 2.293, 11.58], [-2.191, 2.293, 9.362], [0.0, 0.0, 9.362], [-6.573, 2.293, 9.362], [-4.382, 0.0, 9.362], [-10.956, 2.293, 9.362], [-8.764, 0.0, 9.362], [0.0, 2.293, 9.271], [-10.956, 0.0, 9.271], [-4.382, 2.293, 9.271], [-2.191, 0.0, 9.271], [-8.764, 2.293, 9.271], [-6.573, 0.0, 9.271], [-2.191, 0.0, 7.212], [-13.147, 2.293, 7.212], [-6.573, 0.0, 7.212], [-4.382, 2.293, 7.212], [-10.956, 0.0, 7.212], [-8.764, 2.293, 7.212], [-13.147, 0.0, 7.0], [-10.956, 2.293, 7.0], [-4.382, 0.0, 7.0], [-2.191, 2.293, 7.0], [-8.764, 0.0, 7.0], [-6.573, 2.293, 7.0]]}, "structure_after_dft": {"cell_A": [[0.0, 4.587, 0.0], [-13.147, 0.0, 0.0], [0.0, 0.0, 26.217]], "symbols": ["P", "P", "P", "P", "P", "P", "P", "P", "P", "P", "P", "P", "P", "P", "P", "P", "Nb", "Nb", "Nb", "Nb", "Nb", "Nb", "C", "C", "C", "C", "C", "C", "Nb", "Nb", "Nb", "Nb", "Nb", "Nb", "C", "C", "C", "C", "C", "C", "Nb", "Nb", "Nb", "Nb", "Nb", "Nb", "C", "C", "C", "C", "C", "C", "Nb", "Nb", "Nb", "Nb", "Nb", "Nb", "C", "C", "C", "C", "C", "C"], "positions_A": [[-11.452, 0.423, 19.02], [-9.816, 1.89, 18.777], [-10.033, 2.696, 16.65], [-11.603, 4.221, 16.9], [-8.204, 0.411, 18.566], [-6.569, 1.874, 18.489], [-6.57, 2.754, 16.393], [-8.342, 4.143, 16.453], [-4.934, 0.411, 18.563], [-3.322, 1.89, 18.774], [-3.105, 2.697, 16.646], [-4.797, 4.142, 16.451], [-1.686, 0.422, 19.017], [0.004, 1.872, 19.115], [0.005, 2.671, 16.999], [-1.533, 4.221, 16.897], [-2.199, 2.297, 13.686], [-0.0, -0.002, 13.67], [-6.573, 2.28, 13.693], [-4.384, 0.004, 13.696], [-10.947, 2.297, 13.685], [-8.762, 0.004, 13.696], [-13.147, 2.291, 13.804], [-10.952, 0.004, 13.793], [-4.386, 2.29, 13.772], [-2.194, 0.004, 13.793], [-8.76, 2.29, 13.772], [-6.573, -0.002, 13.763], [-2.191, 0.0, 11.51], [0.0, 2.293, 11.51], [-6.573, 0.0, 11.51], [-4.382, 2.293, 11.51], [-10.956, 0.0, 11.51], [-8.764, 2.293, 11.51], [0.0, 0.0, 11.595], [-10.956, 2.293, 11.595], [-4.382, 0.0, 11.595], [-2.191, 2.293, 11.595], [-8.764, 0.0, 11.595], [-6.573, 2.293, 11.595], [-2.191, 2.293, 9.384], [0.0, 0.0, 9.384], [-6.573, 2.293, 9.384], [-4.382, 0.0, 9.384], [-10.956, 2.293, 9.384], [-8.764, 0.0, 9.384], [0.0, 2.293, 9.262], [-10.956, 0.0, 9.262], [-4.382, 2.293, 9.262], [-2.191, 0.0, 9.262], [-8.764, 2.293, 9.262], [-6.573, 0.0, 9.262], [-2.191, 0.0, 7.215], [-13.147, 2.293, 7.215], [-6.573, 0.0, 7.215], [-4.382, 2.293, 7.215], [-10.956, 0.0, 7.215], [-8.764, 2.293, 7.215], [-13.147, 0.0, 7.048], [-10.956, 2.293, 7.048], [-4.382, 0.0, 7.048], [-2.191, 2.293, 7.048], [-8.764, 0.0, 7.048], [-6.573, 2.293, 7.048]]}}, {"contact_thickness": "5 planes", "contact_strains": [0.025, -0.0207], "area_A2": 60.3, "weight": 0.5, "values": {"electron_barrier_eV": 0.161, "hole_barrier_eV": 1.357, "work_function_of_slab_underside_eV": 3.74, "vacuum_level_change_on_adding_sheet_eV": 0.47, "rigid_work_of_separation_J_per_m2": 1.024, "spacing_between_outer_planes_A": 2.877}, "largest_force_eV_per_A": 0.026, "structure_from_learned_potential": {"cell_A": [[0.0, 4.587, 0.0], [-13.147, 0.0, 0.0], [0.0, 0.0, 28.458]], "symbols": ["P", "P", "P", "P", "P", "P", "P", "P", "P", "P", "P", "P", "P", "P", "P", "P", "Nb", "Nb", "Nb", "Nb", "Nb", "Nb", "C", "C", "C", "C", "C", "C", "Nb", "Nb", "Nb", "Nb", "Nb", "Nb", "C", "C", "C", "C", "C", "C", "Nb", "Nb", "Nb", "Nb", "Nb", "Nb", "C", "C", "C", "C", "C", "C", "Nb", "Nb", "Nb", "Nb", "Nb", "Nb", "C", "C", "C", "C", "C", "C", "Nb", "Nb", "Nb", "Nb", "Nb", "Nb", "C", "C", "C", "C", "C", "C"], "positions_A": [[-11.428, 0.415, 21.308], [-9.817, 1.888, 20.951], [-10.098, 2.71, 18.854], [-11.644, 4.234, 19.22], [-8.211, 0.425, 20.704], [-6.57, 1.852, 20.617], [-6.571, 2.778, 18.557], [-8.378, 4.111, 18.627], [-4.928, 0.426, 20.7], [-3.322, 1.892, 20.942], [-3.043, 2.715, 18.847], [-4.766, 4.113, 18.623], [-1.712, 0.416, 21.303], [0.003, 1.849, 21.458], [0.004, 2.649, 19.371], [-1.491, 4.235, 19.214], [-2.2, 2.29, 15.943], [-0.003, 0.0, 15.916], [-6.575, 2.264, 15.947], [-4.387, 0.014, 15.958], [-10.951, 2.291, 15.941], [-8.765, 0.014, 15.957], [-13.148, 2.286, 16.11], [-10.96, 0.01, 16.092], [-4.389, 2.278, 16.063], [-2.191, 0.01, 16.092], [-8.76, 2.278, 16.063], [-6.575, 0.01, 16.05], [-2.191, 0.0, 13.795], [0.0, 2.293, 13.795], [-6.573, 0.0, 13.795], [-4.382, 2.293, 13.795], [-10.956, 0.0, 13.795], [-8.764, 2.293, 13.795], [0.0, 0.0, 13.808], [-10.956, 2.293, 13.808], [-4.382, 0.0, 13.808], [-2.191, 2.293, 13.808], [-8.764, 0.0, 13.808], [-6.573, 2.293, 13.808], [-2.191, 2.293, 11.535], [0.0, 0.0, 11.535], [-6.573, 2.293, 11.535], [-4.382, 0.0, 11.535], [-10.956, 2.293, 11.535], [-8.764, 0.0, 11.535], [0.0, 2.293, 11.562], [-10.956, 0.0, 11.562], [-4.382, 2.293, 11.562], [-2.191, 0.0, 11.562], [-8.764, 2.293, 11.562], [-6.573, 0.0, 11.562], [-2.191, 0.0, 9.346], [-13.147, 2.293, 9.346], [-6.573, 0.0, 9.346], [-4.382, 2.293, 9.346], [-10.956, 0.0, 9.346], [-8.764, 2.293, 9.346], [-13.147, 0.0, 9.279], [-10.956, 2.293, 9.279], [-4.382, 0.0, 9.279], [-2.191, 2.293, 9.279], [-8.764, 0.0, 9.279], [-6.573, 2.293, 9.279], [-2.191, 2.293, 7.214], [0.0, 0.0, 7.214], [-6.573, 2.293, 7.214], [-4.382, 0.0, 7.214], [-10.956, 2.293, 7.214], [-8.764, 0.0, 7.214], [0.0, 2.293, 7.0], [-10.956, 0.0, 7.0], [-4.382, 2.293, 7.0], [-2.191, 0.0, 7.0], [-8.764, 2.293, 7.0], [-6.573, 0.0, 7.0]]}, "structure_after_dft": {"cell_A": [[0.0, 4.587, 0.0], [-13.147, 0.0, 0.0], [0.0, 0.0, 28.458]], "symbols": ["P", "P", "P", "P", "P", "P", "P", "P", "P", "P", "P", "P", "P", "P", "P", "P", "Nb", "Nb", "Nb", "Nb", "Nb", "Nb", "C", "C", "C", "C", "C", "C", "Nb", "Nb", "Nb", "Nb", "Nb", "Nb", "C", "C", "C", "C", "C", "C", "Nb", "Nb", "Nb", "Nb", "Nb", "Nb", "C", "C", "C", "C", "C", "C", "Nb", "Nb", "Nb", "Nb", "Nb", "Nb", "C", "C", "C", "C", "C", "C", "Nb", "Nb", "Nb", "Nb", "Nb", "Nb", "C", "C", "C", "C", "C", "C"], "positions_A": [[-11.45, 0.418, 21.249], [-9.822, 1.887, 20.971], [-10.063, 2.695, 18.852], [-11.621, 4.224, 19.128], [-8.213, 0.407, 20.741], [-6.568, 1.86, 20.66], [-6.569, 2.765, 18.592], [-8.36, 4.123, 18.651], [-4.923, 0.407, 20.738], [-3.313, 1.887, 20.965], [-3.072, 2.697, 18.847], [-4.778, 4.123, 18.648], [-1.686, 0.418, 21.245], [0.005, 1.866, 21.354], [0.007, 2.662, 19.234], [-1.513, 4.225, 19.124], [-2.197, 2.293, 15.957], [0.0, 0.004, 15.938], [-6.573, 2.278, 15.957], [-4.381, 0.006, 15.963], [-10.949, 2.292, 15.957], [-8.765, 0.006, 15.963], [-13.146, 2.289, 16.084], [-10.948, 0.009, 16.072], [-4.39, 2.287, 16.045], [-2.198, 0.009, 16.072], [-8.756, 2.287, 16.045], [-6.573, 0.0, 16.034], [-2.191, 0.0, 13.814], [0.0, 2.293, 13.814], [-6.573, 0.0, 13.814], [-4.382, 2.293, 13.814], [-10.956, 0.0, 13.814], [-8.764, 2.293, 13.814], [0.0, 0.0, 13.804], [-10.956, 2.293, 13.804], [-4.382, 0.0, 13.804], [-2.191, 2.293, 13.804], [-8.764, 0.0, 13.804], [-6.573, 2.293, 13.804], [-2.191, 2.293, 11.56], [0.0, 0.0, 11.56], [-6.573, 2.293, 11.56], [-4.382, 0.0, 11.56], [-10.956, 2.293, 11.56], [-8.764, 0.0, 11.56], [0.0, 2.293, 11.57], [-10.956, 0.0, 11.57], [-4.382, 2.293, 11.57], [-2.191, 0.0, 11.57], [-8.764, 2.293, 11.57], [-6.573, 0.0, 11.57], [-2.191, 0.0, 9.342], [-13.147, 2.293, 9.342], [-6.573, 0.0, 9.342], [-4.382, 2.293, 9.342], [-10.956, 0.0, 9.342], [-8.764, 2.293, 9.342], [-13.147, 0.0, 9.31], [-10.956, 2.293, 9.31], [-4.382, 0.0, 9.31], [-2.191, 2.293, 9.31], [-8.764, 0.0, 9.31], [-6.573, 2.293, 9.31], [-2.191, 2.293, 7.219], [0.0, 0.0, 7.219], [-6.573, 2.293, 7.219], [-4.382, 0.0, 7.219], [-10.956, 2.293, 7.219], [-8.764, 0.0, 7.219], [0.0, 2.293, 7.044], [-10.956, 0.0, 7.044], [-4.382, 2.293, 7.044], [-2.191, 0.0, 7.044], [-8.764, 2.293, 7.044], [-6.573, 0.0, 7.044]]}}], "notes_on_the_results": {"notes": ["in the first cell, the atoms of the sheet's lowest plane lie from 2.66 to 3.26 Å over the contact's top plane, and the barriers are means over places that differ by up to 0.34 eV", "in the second cell, the atoms of the sheet's lowest plane lie from 2.59 to 3.23 Å over the contact's top plane, and the barriers are means over places that differ by up to 0.38 eV", "in the slab's own method the sheet's conduction edge lies at −0.08 eV from the Fermi level, so with 0.1 eV of smearing electrons enter that band and hold the Fermi level there; the electron barrier uses HSE06's edge with its spin–orbit shift, which lies at +0.26 eV from that one", "some of the sheet's atoms lie about a bond's length from the contact's, so mixed states may lie in its gap"]}, "run_times": ["starting structure from the learned potential PET-MAD, 2 runs (64 to 76 atoms): 26 to 46 s each on 16 vCPUs (AMD EPYC, Intel Xeon).", "r²SCAN+rVV10 relaxation in our DFT code, 2 runs (64 to 76 atoms): 147 to 419 s each on 16 vCPUs (AMD EPYC, Intel Xeon).", "r²SCAN+rVV10 single point in our DFT code (64 atoms): 127 s on 16 vCPUs (Intel Xeon).", "r²SCAN+rVV10 single points on the whole and its two parts in our DFT code, 2 runs (64 to 76 atoms): 154 to 406 s each on 16 vCPUs (AMD EPYC, Intel Xeon).", "r²SCAN+rVV10 single point in our DFT code (76 atoms): 68 s on 60 vCPUs (AMD EPYC)."]}